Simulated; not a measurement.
{"formula": "LiSrB3S6", "space_group": "Cc", "property": "dielectric response", "method": {"name": "r²SCAN perturbation theory, at 0 K", "program": "dft", "known_error": "In our tests against measurements, in r²SCAN, electronic permittivities of main-group and closed-shell compounds were typically 4% too high (65 crystals), and static ones under 20 were 4% off (85, mostly measured at room temperature)."}, "notes": ["The indices and the reflectance, at normal incidence, hold well below the gap and above the vibrations, and the polarisability is by Clausius and Mossotti's relation. A single permittivity is a mean over directions, and the single index and the reflectance follow from the mean electronic permittivity. The principal indices are listed lowest first, and the birefringence is their spread.", "Tensors have x along a and y in the plane of a and b, and a Born tensor is that of the atom at its site's listed position, with a row for each direction of the field. An element's sites are numbered in the structure's order.", "The listed frequencies are harmonic, at Γ and transverse, with each degenerate set given once. Stability away from Γ wasn't calculated.", "The static permittivity is for a cell that keeps its shape, so it leaves out any part from a piezoelectric strain.", "The remaining notes are on the crystal's structure and ground state.", "The gap in r²SCAN is typically 20 to 30% too narrow, by our tests."], "caution": "Some of these results are doubtful; see the notes after them.", "values": {"static_permittivity": 6.98, "electronic_permittivity": 4.07, "ionic_permittivity": 2.91, "refractive_index": 2.02, "principal_refractive_indices": [1.765, 2.128, 2.136], "birefringence": 0.37, "reflectance_below_the_gap": 0.114, "electronic_polarisability_Å3_per_formula_unit": 28.1, "static_permittivity_tensor": [[7.8, 0, 0.64], [0, 7.73, 0], [0.64, 0, 5.41]], "electronic_permittivity_tensor": [[4.47, 0, 0.35], [0, 4.53, 0], [0.35, 0, 3.21]], "born_charges_e": [{"site": "Li", "mean": 1.17, "tensor": [[1.2, -0.28, 0.21], [0.21, 1.25, 0.02], [0.02, 0, 1.06]]}, {"site": "Sr", "mean": 2.52, "tensor": [[2.5, -0.27, 0.14], [0.2, 2.49, -0.48], [0.07, 0.04, 2.56]]}, {"site": "B1", "mean": 1.48, "tensor": [[2.19, 0.23, 0.32], [0.5, 1.98, -0.2], [0.4, -0.33, 0.29]]}, {"site": "B2", "mean": 1.42, "tensor": [[1.65, -0.11, 0.5], [-0.08, 2.29, -0.66], [0.47, -0.55, 0.33]]}, {"site": "B3", "mean": 1.51, "tensor": [[2.33, -0.28, 0.47], [-0.2, 1.94, -0.09], [0.54, -0.27, 0.26]]}, {"site": "S1", "mean": -1.67, "tensor": [[-2.16, 0.55, -0.48], [0.48, -1.63, 0.31], [-0.41, 0.32, -1.23]]}, {"site": "S2", "mean": -1.59, "tensor": [[-2.15, 0.49, -0.28], [0.51, -1.57, 0.14], [-0.17, 0.04, -1.04]]}, {"site": "S3", "mean": -1.09, "tensor": [[-1.07, -0.38, -0.09], [-0.52, -1.72, 0.23], [-0.09, 0.19, -0.48]]}, {"site": "S4", "mean": -1.09, "tensor": [[-2.01, 0.04, -0.35], [0.16, -0.93, -0.05], [-0.39, -0.14, -0.31]]}, {"site": "S5", "mean": -1.61, "tensor": [[-1.4, 0.07, -0.19], [0.02, -2.33, -0.22], [-0.16, -0.18, -1.11]]}, {"site": "S6", "mean": -1.05, "tensor": [[-1.08, 0.5, -0.26], [0.48, -1.75, 0.33], [-0.29, 0.37, -0.32]]}], "infrared_active_frequencies_cm-1": [47, 52, 61, 63, 74, 77, 85, 86, 90, 93, 101, 103, 114, 121, 121, 126, 131, 145, 152, 160, 165, 204, 205, 209, 210, 228, 238, 248, 248, 250, 251, 293, 296, 317, 320, 322, 324, 334, 335, 396, 404, 420, 423, 430, 433, 443, 444, 481, 482, 484, 484, 815, 815, 872, 872, 882, 889, 918, 922, 927, 936, 945, 948], "permittivity_that_each_adds": [0.0, 0.06, 0.02, 0.0, 0.15, 0.03, 0.09, 0.06, 0.22, 0.04, 0.1, 0.4, 0.14, 0.11, 0.02, 0.0, 0.02, 0.0, 0.02, 0.27, 0.03, 0.0, 0.01, 0.03, 0.01, 0.16, 0.09, 0.01, 0.03, 0.0, 0.07, 0.0, 0.0, 0.01, 0.11, 0.06, 0.0, 0.11, 0.07, 0.01, 0.0, 0.0, 0.0, 0.0, 0.0, 0.0, 0.0, 0.0, 0.0, 0.0, 0.0, 0.0, 0.0, 0.06, 0.08, 0.03, 0.07, 0.0, 0.04, 0.01, 0.0, 0.0, 0.02], "other_optical_frequencies_cm-1": [], "highest_polar_longitudinal_frequency_cm-1": 964}, "structure": {"cell": {"a": 15.004, "b": 8.747, "c": 7.938, "beta": 116.83}, "sites": [["Li", "4a", 0, 0.1065, 0], ["Sr", "4a", 0.1612, 0.3802, 0.4601], ["B", "4a", 0.2007, 0.0387, 0.8903], ["B", "4a", 0.3268, 0.3201, 0.9063], ["B", "4a", 0.4226, 0.0068, 0.9948], ["S", "4a", 0.0296, 0.392, 0.0381], ["S", "4a", 0.0872, 0.0488, 0.3564], ["S", "4a", 0.2043, 0.246, 0.8622], ["S", "4a", 0.3058, 0.0892, 0.4465], ["S", "4a", 0.3235, 0.4839, 0.343], ["S", "4a", 0.4422, 0.212, -0.0025]], "relaxed_in": "r²SCAN", "starting_structure": "a measured one from the Crystallography Open Database"}, "ground_state": {"method": "r²SCAN", "program": "dft", "energy_above_hull_meV_per_atom": 0, "magnetic_order": "none"}, "notes_on_the_results": {"notes": ["The k-mesh may be coarse for the vibrations. It wasn't refined further, since a small error in their forces would change the static permittivity by under 4%.", "Of the 2.91 that the ions add to the mean permittivity, 0.40 comes from the vibration at 103 cm⁻¹ (kinetic energy 50% S and 45% Sr) and 0.27 from that at 160 cm⁻¹ (69% S and 29% Sr). The lowest vibration that adds 0.1 or more is at 74 cm⁻¹ (81% S and 13% Sr), and adds 0.15. The polar vibrations' mean frequency, weighted by what each adds and taken over inverse squares, is 126 cm⁻¹. That leaves out those under 74 cm⁻¹, which together add only 0.08.", "The lowest optical vibration's kinetic energy is 63% S and 28% Sr, and the highest one's 87% B and 13% S."]}, "run_times": {"this_property": ["r²SCAN DFPT Γ-point phonons, permittivity and Born charges with their ground state (22 atoms, 24 k-points, further k-points of its own for the field's response): 74 s on 16 vCPUs (AMD EPYC)."]}}